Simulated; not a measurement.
{"formula": "Sr2MgTeO6", "space_group": "Fm-3m", "property": "refractive index and optical absorption", "method": {"name": "r²SCAN by independent particles, moved to HSE06's gap, without excitons, local fields, phonons or spin–orbit coupling", "program": "dft", "known_error": "In our tests on 54 crystals with direct gaps over 1.2 eV, it missed the refractive index measured below the gap by 3% on average, while Abbe numbers were about a quarter too high, and absorption near the edge was often only half the measured."}, "notes": ["If p, d or f levels of Te form a band edge, spin–orbit coupling mixes them, which can brighten a weak or forbidden transition, though not one that parity forbids.", "The remaining notes are on the crystal's structure and ground state.", "The gap in r²SCAN is typically 20 to 30% too narrow, by our tests."], "structure": {"cell": {"a": 7.922}, "sites": [["Sr", "8c", 0.25, 0.25, 0.25], ["Mg", "4a", 0, 0, 0], ["Te", "4b", 0.5, 0.5, 0.5], ["O", "24e", 0.2585, 0, 0]], "relaxed_in": "r²SCAN", "starting_structure": "a calculated one from the Open Quantum Materials Database"}, "values": {"refractive_index_at_long_wavelengths": 1.83, "electronic_permittivity": 3.35, "refractive_index_at_589_nm": 1.85, "abbe_number": 53, "onset_of_direct_absorption_at_1_per_μm_eV": 5.39, "onset_above_band_gap_eV": 0.9, "onset_of_direct_absorption_at_10_per_μm_eV": 6.13, "direct_absorption_at_589_nm_per_μm": 0, "efficiency_of_an_ideal_solar_cell_0.5_μm_thick_by_direct_absorption_percent": 0.0}, "ground_state": {"method": "r²SCAN", "program": "dft", "energy_above_hull_meV_per_atom": 0, "magnetic_order": "none"}, "notes_on_the_results": {"notes": ["Every transition is moved up by 1.05 eV, which makes the least direct gap 4.49 eV, as in HSE06. That is also its band gap.", "The transition across r²SCAN's least direct gap, at Γ, is forbidden or nearly so: its Kane energy 2|p|²/m is under 0.01 eV. The first transition at that point whose mean Kane energy is 1 eV or more lies 0.90 eV higher.", "Direct absorption that is under 1 per μm, but can still matter in a thick piece, begins at the least direct gap of 4.49 eV.", "Up to 11 eV, the mean ε₂, smoothed, has a peak of 4.8 at 9.6 eV.", "The onsets share the error of HSE06's gap. In our tests on crystals other than halides to which it gave 4 to 6 eV, HSE06 missed 14 measured band gaps by 0.4 eV on average, nearly always too narrow, and 28 edges of absorption by as much, either way."]}, "run_times": {"this_property": ["HSE06 single point (10 atoms, 4×4×4 k-mesh): 10 s on 16 vCPUs (AMD EPYC).", "r²SCAN single point with independent-particle optics, 2 runs (10 atoms, 5×5×5 k-mesh): 5 s (1 k-point for the optics, 26 empty bands) and 31 s (39 empty bands) on 4 vCPUs (AMD EPYC).", "Together these used 5.1 vCPU-minutes."]}}